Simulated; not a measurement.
{"formula": "MgFe2Rh3", "space_group": "P4/mmm", "property": "orbital make-up of the electronic states", "method": {"name": "r²SCAN, with Löwdin's projections of the states", "program": "our DFT code", "known_error": "In our tests on 61 crystals, our DFT code and VASP agreed within 0.05 eV on a centre and 1 point on a share nine times in ten, but another choice of orbitals often changes a share by 10 to 60% of itself, and typically moves a centre by 0.1 eV, or by 0.3 for an early metal's d and 0.7 for a metal's p."}, "notes": ["Our DFT code projects the states on free atoms' orbitals, made orthogonal by Löwdin's method, and our own script averages over energy, so counts and shares are approximate.", "A shell's centre is the mean energy of the middle 80% of its filled states, over all its element's atoms, and its marks are the means around their 10% and 90% points. Its count includes its share of the bonds, so a formally empty shell has one too.", "Energies are from the Fermi level, and states are counted down to −12 eV. A shell may have gaps between its marks, so its centre is a mean and needn't be a level. Weight in a distant band can pull a mark far out, and the centre too.", "Densities of states are of both spins, and are converged to about 5%, except beside narrow peaks and in dips. Those at the Fermi level are averaged over about 0.1 eV, so beside a steep edge they take in its tail.", "The remaining notes are on the crystal's structure and ground state.", "r²SCAN can give a metal moments that are too large, or that the real one lacks, and can choose the wrong order."], "caution": "Some of these results are doubtful; see the notes after them.", "structure": {"cell": {"a": 3.021, "c": 9.136}, "sites": [["Mg", "1a", 0, 0, 0], ["Fe", "2g", 0, 0, 0.3339], ["Rh", "1d", 0.5, 0.5, 0.5], ["Rh", "2h", 0.5, 0.5, 0.1824]], "relaxed_in": "r²SCAN", "starting_structure": "a calculated one from the Alexandria database"}, "values": {"filled_shells": {"Fe 3d": {"electrons_per_atom": 6.4, "centre_eV": -4.04, "lower_mark_eV": -5.7, "upper_mark_eV": -1.7}, "Rh 4d": {"electrons_per_atom": 8.5, "centre_eV": -2.81, "lower_mark_eV": -5.0, "upper_mark_eV": -1.2}}, "states_at_the_fermi_level_per_eV_per_atom": 0.13, "mean_states_per_eV_per_atom_in_ranges_from_the_fermi_level": {"−1.5 to 0 eV": 0.75, "−0.3 to 0 eV": 0.14, "0 to 0.3 eV": 0.29, "0 to 1.5 eV": 0.92}, "shares_at_the_fermi_level_percent": {"Rh 4d": 35, "Fe 3d": 15, "the rest": 50}, "states_at_the_fermi_level_per_eV_per_atom_of_its_element": {"Fe 3d": 0.057, "Rh 4d": 0.089}}, "ground_state": {"method": "r²SCAN", "program": "our DFT code", "energy_above_hull_meV_per_atom": 0, "magnetic_order": "ferromagnetic"}, "notes_on_the_results": {"notes": ["Within 1.5 eV of the Fermi level the density of states, per eV and atom and averaged over about 0.1 eV, is highest (1.59) at −1.20 eV. Within 1.5 eV of the Fermi level it is lowest (0.13) at the Fermi level.", "The rest of the states lies in shells that aren't named, such as most elements' outer s, or in no orbital, as between the atoms. At the Fermi level it is so large that the named shells are a poor description. Most metals' empty p shells aren't projected on, so their neighbours' counts and shares take in part of that weight.", "The remaining notes are on the crystal's structure and ground state.", "The ground state leaves out spin–orbit coupling, which is strong on Rh, and can change or remove the moments, and with them the order and any gap."]}, "run_times": {"this_property": ["Our DFT code, r²SCAN single point with density of states (6 atoms, 576 k-points, 3,872-point k-mesh for the density of states, spin-polarised): 27 s on 16 vCPUs (AMD EPYC)."]}}